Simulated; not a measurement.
{"formula": "BiMnVO5", "space_group": "P-1", "property": "effective masses", "method": {"name": "r²SCAN+U without spin–orbit coupling or phonons, as the bare bands' conductivity masses, averaged over each edge's carriers at 300 K", "program": "The DFT code and BoltzTraP2 26.3.1"}, "notes": ["A carrier's mass is the harmonic mean over directions.", "The distance to the next band is the least at one k-point, among the states within 0.1 eV of the edge.", "Spin–orbit coupling on its heavy atoms can change the masses markedly.", "The moments are held in their order, which a real crystal may have lost at 300 K. Another order, even of nearly the same energy, can halve or double a heavy mass.", "Values are capped at 50 mₑ. A heavier mass is only rough, and the interpolation's noise can make it far too light.", "These masses can depend strongly on the U, and with the same U two codes differed by a quarter in one of our tests. Real carriers in such a crystal may hop as small polarons, which are left out.", "The remaining notes are on the crystal's structure and ground state.", "In our tests on oxides, the gap in r²SCAN with a U missed measured ones by 0.5 eV on average, and was about as often too wide as too narrow.", "r²SCAN+U can choose the wrong magnetic order, or give one to a crystal that really has none."], "caution": "Some of these results are doubtful; see the notes after them.", "structure": {"cell": {"a": 5.369, "b": 6.926, "c": 7.004, "alpha": 109.94, "beta": 107.82, "gamma": 96.52}, "sites": [["Bi", "2i", 0.0984, 0.2583, 0.0351], ["Mn", "2i", 0.3274, 0.8683, 0.7253], ["V", "2i", 0.3413, 0.3196, 0.6152], ["O", "2i", 0.0918, 0.2828, 0.3713], ["O", "2i", 0.2231, 0.1603, 0.7291], ["O", "2i", 0.2636, 0.9995, 0.0503], ["O", "2i", 0.3814, 0.7437, 0.4252], ["O", "2i", 0.4314, 0.5851, 0.7894]], "relaxed_in": "r²SCAN+U (U = 1.7 eV on Mn and 1 eV on V)", "starting_structure": "a calculated one from the Materials Project"}, "values": {"electron_mass_mₑ": 4.2, "electron_masses_by_direction_mₑ": {"at 25° from the normal to the bc plane": 3.0, "at 39° from c": 4.1, "at 42° from the normal to the ac plane": 7.7}, "electron_density_of_states_mass_mₑ": 4.2, "effective_density_of_conduction_states_at_300_K_per_cm3": 2.1e+20, "distance_to_the_next_conduction_band_of_its_spin_eV": 0.0, "hole_mass_mₑ": 24, "hole_masses_by_direction_mₑ": {"at 40° from the normal to the ab plane": 14, "at 10° from the normal to the bc plane": 26, "at 29° from b": "over 50"}, "hole_density_of_states_mass_mₑ": 13, "effective_density_of_valence_states_at_300_K_per_cm3": 1.2e+21, "distance_to_the_next_valence_band_of_its_spin_eV": 0.2}, "ground_state": {"method": "r²SCAN+U", "program": "dft", "energy_above_hull_meV_per_atom": 0, "magnetic_order": "antiferromagnetic"}, "notes_on_the_results": {"notes": ["Holes: 14.0 mₑ at 40° from the normal to the ab plane, 26.3 at 10° from the normal to the bc plane and 69 at 29° from b, with a harmonic mean of 24.2. Their density-of-states mass, with all bands and valleys, is 13.4 mₑ. At the edge's own wavevector, the next band of its spin lies 0.28 eV lower. Among the states within 0.1 eV of the edge, that vertical distance falls to about 0.20 eV.", "The magnetic cell is twice as large as the crystal's primitive cell. That folds the bands, so the next band can be the same one, brought from another wavevector."], "on_the_method": {"known_error": "We have no test on magnets or on bands as narrow as its electrons' and holes', whose masses depend strongly on the functional and the U, and whose real carriers often hop as small polarons."}}, "run_times": {"this_property": ["r²SCAN+U single point with band energies, 5 runs (32 atoms, 105 k-points, spin-polarised): from 63 s (bands at 62 k-points) to 6.8 min (bands at 320 k-points) on 16 vCPUs (AMD EPYC), summing to 17 min.", "BoltzTraP2, band interpolation and Boltzmann transport (32 atoms, 22 bands, 325 irreducible k-points): 6 s on 4 vCPUs (Intel Xeon).", "Together these used 4.6 vCPU-hours."]}}